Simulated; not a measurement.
{"formula": "Ag5Au6Ga", "space_group": "Immm", "property": "plasma frequency and Fermi velocity", "method": {"name": "r²SCAN", "program": "The DFT code and BoltzTraP2 26.3.1", "known_error": "In our tests on 28 metals, its plasma frequencies missed the measured ones by 13% in the median and were mostly too high, most of all in the magnets Fe and FeSn, at 1.7 and 2.6 times the measured."}, "notes": ["BoltzTraP2 interpolated the bands from 3194 irreducible k-points. The sums over the Fermi surface are at 300 K, without spin–orbit coupling. The plasma frequency is Drude's, unscreened. All electrons are taken to have one mean free path λ, which isn't calculated. Correlations that make electrons heavier are left out."], "structure": {"cell": {"a": 4.21, "b": 7.866, "c": 12.511}, "sites": [["Ag", "2a", 0, 0, 0], ["Ag", "4i", 0, 0, 0.3196], ["Ag", "4j", 0.5, 0, 0.1588], ["Au", "4h", 0, 0.2285, 0.5], ["Au", "8l", 0, 0.2596, 0.1624], ["Ga", "2d", 0.5, 0, 0.5]], "relaxed_in": "r²SCAN", "starting_structure": "a calculated one from the Alexandria database"}, "values": {"plasma_frequency_eV": 7.47, "rms_fermi_velocity_1e5_m_per_s": 11.6, "resistivity_times_mean_free_path_1e-16_ohm_m2": 10.5, "lowest_plasma_frequency_eV": 7.13, "highest_plasma_frequency_eV": 7.65, "resistivity_times_mean_free_path_along_best_axis_1e-16_ohm_m2": 9.86, "resistivity_times_mean_free_path_along_worst_axis_1e-16_ohm_m2": 11.4}, "ground_state": {"method": "r²SCAN", "program": "dft", "energy_above_hull_meV_per_atom": 24, "magnetic_order": "none"}, "notes_on_the_results": {"notes": ["The plasma frequency is 7.65 eV along c, 7.62 along a and 7.13 along b, with a root mean square of 7.47. On their own k-mesh, these sums have 0.27 states per eV and atom at the Fermi level.", "The resistivity times λ is 9.86 × 10⁻¹⁶ Ω m² along a, 10.3 along c and 11.4 along b, with a harmonic mean of 10.5."]}, "run_times": {"this_property": ["r²SCAN single point with band energies, 14 runs (12 atoms, 288 k-points): from 11 s (bands at 188 k-points) to 70 s (bands at 639 k-points) on 16 vCPUs, summing to 9.1 min.", "BoltzTraP2, band interpolation and Boltzmann transport, 4 runs (12 atoms, 7 bands): from 13 s (77 irreducible k-points) to 23 s (1,151 irreducible k-points) on 4 vCPUs (AMD EPYC), summing to 70 s.", "BoltzTraP2, band interpolation and Boltzmann transport (12 atoms, 7 bands, 3,194 irreducible k-points): 39 s on 32 vCPUs (Intel Xeon).", "Together these used 2.9 vCPU-hours."]}}